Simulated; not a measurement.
{"material": "amorphous SiO₂/largely crystalline HfO₂ with an oxide layer of 50% Be and 50% Ti", "family": "dipole layers between amorphous silica and largely crystalline hafnia", "design": {"dopant": "Ti", "codopant": "Be", "share": 50}, "added_cations_1e14_per_cm2": {"Be": 3.63, "Ti": 3.63}, "method": "Learned potentials made this structure. NEP89 quenched the two films, and PET-MAD relaxed them, and then, with every mass set to 25 u, melted the middle of the stack at 5000 K, held it at 3200 K for 4.5 ps, cooled it to 1400 K in 9 ps and then to 100 K, and relaxed it. r²SCAN at 500 eV (PAW, Γ point, dipole correction) then relaxed it for up to 12 steps, towards 0.12 eV/Å. Atoms tagged 0 stayed where the potentials put them, and those tagged 2 moved as one body. The undoped stacks' and crystalline oxides' values were calculated beforehand in the DFT code, with the same PAW files. A threshold shift is the vacuum step of a blank, which is the same stack with a layer of HfO₂, less this stack's.", "check_against_measurements": "This method missed its check: for six elements, differences between mean shifts were 0.32 V off, where 0.25 was allowed and predicting no change gives 0.44. That supports a large change's direction, and not its size. The other quantities are unchecked. No measured shift was compared for Be. Measured with Ti alone, in other stacks: about +0.25 V for 1 nm of its oxide (Maeng et al., Applied Physics Letters 96, 082905, 2010).", "limits": "There is no silicon channel, gate metal or fixed charge, and the layer was put at the interface by hand. The potentials have no explicit long-range electrostatics. PET-MAD's energies favour large dipoles more than r²SCAN's do, so it probably exaggerates differences between layers. The slab's free faces can set its gap. The melt's height is fixed by an assumed volume for each oxide, which the added thickness mostly repeats.", "note": "This is one small glass. Its step scatters from glass to glass by 0.6 to 1.2 V, depending on the layer, so only the mean of many is a prediction. A state's shares are as the DFT code divides it among the atoms, and another division would give other shares.", "zero_of_the_shifts": "The blank only adds HfO₂ to HfO₂, which should shift nothing, yet its vacuum step lies 0.26 ± 0.05 V from that of the stack with no layer, for an unknown cause. So the zero of these shifts is unsure by about that much, and those from the blank were mostly more negative than the measured ones.", "threshold_shift_of_all_cells_V": {"mean": 0.081, "standard_error": 0.068, "cells": 128, "mean_from_the_stack_with_no_layer": 0.345}, "r2SCAN": {"vacuum_step_hafnia_less_silica_eV": -1.348, "slab_gap_eV": 3.085, "highest_filled_state_shares": {"O": 0.95, "Si": 0.0, "Hf": 0.05, "Be": 0.0, "Ti": 0.0}, "lowest_empty_state_shares": {"O": 0.2, "Si": 0.0, "Hf": 0.04, "Be": 0.0, "Ti": 0.76}, "threshold_shift_V": -0.08, "largest_force_left_eV_per_angstrom": 0.145, "dopants": {"Be": {"effective_coordination_number": 3.15, "oxygen_bond_angstrom": 1.579, "share_of_its_oxygens_on_Si": 0.18, "share_of_its_oxygens_on_Hf": 0.73}, "Ti": {"effective_coordination_number": 4.02, "oxygen_bond_angstrom": 1.847, "share_of_its_oxygens_on_Si": 0.28, "share_of_its_oxygens_on_Hf": 0.83}}, "Si_O_Si_bridges": 42, "oxygens_on_one_Si": 12, "O_O_bonds": 0}, "structure_from_the_learned_potentials": {"cell_angstrom": [10.5, 10.5, 28.0], "elements": "O Si Si Si O O O Si O O O Si Si O Si O Si Si Si O Si O O Si O O O Si Si O O O O O Si O O Si O O Si O O O O Si O O Si O O O O Si O Si O O O Si Si O O Si O O O O O O O O O O O O O O O Hf O O O Hf O O O Hf O O Hf O Hf O O O O Hf O O O Hf O O Hf O O Hf Hf Hf O O O Hf O Hf O O O O O Hf Hf Hf Hf O O O Hf Hf O O Hf O O O Hf Hf Hf O Hf O O O O O O O Be O O O Ti O Be O Be O Ti Ti Be Ti O O", "tags": "00111100000110111001000110100110001110100111110011010100111110001101111012212111111212121221211121122221122121122121221212122111122212221121222111111111111111111111", "positions_angstrom": [[3.377, 3.662, 5.831], [4.443, 4.417, 6.815], [7.344, 6.857, 8.842], [2.102, 0.456, 10.976], [5.971, 9.493, 13.185], [0.047, 7.512, 12.409], [4.053, 10.207, 8.28], [3.452, 9.07, 7.277], [10.32, 10.194, 5.645], [0.429, 7.787, 6.928], [9.6, 4.135, 7.143], [4.058, 3.715, 14.937], [4.691, 9.902, 9.76], [0.727, 4.237, 5.187], [9.311, 1.23, 13.159], [3.673, 0.403, 10.559], [1.1, 7.906, 11.265], [1.226, 7.245, 8.276], [0.24, 4.218, 8.261], [6.089, 3.963, 10.319], [5.361, 7.169, 6.759], [0.87, 9.965, 8.1], [9.397, 2.346, 5.154], [7.563, 9.348, 12.907], [0.976, 1.03, 9.96], [4.699, 8.564, 6.373], [9.332, 2.177, 11.844], [9.644, 3.925, 5.556], [10.428, 0.563, 8.775], [4.655, 7.136, 12.704], [9.016, 0.114, 9.444], [4.219, 6.012, 6.692], [7.773, 5.666, 7.787], [6.551, 6.678, 5.767], [3.506, 2.565, 12.282], [8.644, 4.529, 11.171], [10.376, 3.564, 9.68], [0.819, 9.331, 6.6], [7.089, 2.838, 14.3], [2.749, 7.837, 8.115], [1.814, 3.294, 6.034], [8.18, 8.25, 8.912], [2.232, 1.479, 12.278], [3.147, 4.425, 16.095], [6.735, 5.118, 12.716], [4.009, 7.107, 11.226], [6.019, 4.172, 6.422], [0.948, 5.666, 8.373], [7.843, 9.561, 9.835], [6.309, 10.166, 9.682], [9.992, 1.498, 7.521], [8.265, 8.31, 13.893], [1.41, 1.772, 5.624], [4.518, 4.257, 9.919], [2.364, 9.515, 6.149], [7.235, 5.285, 6.277], [3.395, 0.991, 17.505], [3.563, 3.325, 10.854], [0.631, 7.812, 9.71], [9.925, 3.575, 11.258], [7.112, 4.949, 11.151], [4.112, 3.984, 8.34], [5.928, 7.349, 8.287], [10.37, 1.303, 5.94], [7.149, 6.36, 10.352], [0.564, 4.097, 12.233], [1.483, 3.366, 7.632], [7.987, 9.113, 11.377], [4.447, 8.442, 10.403], [10.325, 0.028, 12.904], [4.333, 5.81, 10.311], [8.346, 4.826, 5.161], [4.853, 3.968, 18.283], [3.395, 5.437, 21.029], [10.394, 0.186, 21.026], [8.734, 1.574, 19.209], [6.894, 7.964, 20.838], [6.9, 4.471, 16.964], [10.027, 7.085, 16.792], [5.117, 5.857, 17.014], [5.475, 6.477, 19.149], [10.362, 4.52, 17.142], [1.34, 0.707, 15.537], [10.395, 3.963, 22.414], [1.502, 1.578, 19.136], [8.643, 2.669, 22.786], [6.927, 6.979, 17.05], [1.644, 1.3, 21.308], [0.566, 8.593, 14.963], [5.143, 7.922, 22.794], [3.395, 3.962, 22.411], [8.543, 5.59, 15.072], [5.146, 1.299, 21.308], [10.278, 1.82, 17.151], [1.303, 6.527, 19.243], [5.547, 10.274, 15.578], [3.393, 2.71, 20.825], [5.364, 0.206, 17.452], [5.266, 1.579, 19.167], [1.648, 5.109, 22.845], [3.394, 0.184, 21.022], [8.644, 6.555, 21.325], [1.644, 2.669, 22.779], [5.274, 4.82, 15.008], [9.889, 7.196, 14.313], [8.645, 10.366, 22.842], [10.395, 5.439, 21.033], [6.691, 7.974, 18.746], [10.393, 9.219, 22.421], [1.432, 0.269, 17.506], [0.919, 5.671, 14.469], [5.144, 2.668, 22.78], [10.387, 2.714, 20.827], [8.56, 5.659, 17.262], [5.145, 5.108, 22.844], [0.063, 7.908, 18.511], [10.385, 7.966, 20.839], [8.642, 7.923, 22.8], [4.797, 8.922, 18.224], [6.893, 2.712, 20.826], [7.06, 1.67, 17.191], [8.644, 1.302, 21.311], [6.762, 3.148, 18.555], [5.146, 6.551, 21.322], [6.896, 3.961, 22.413], [8.657, 7.001, 19.054], [1.977, 8.908, 18.066], [9.509, 1.822, 14.614], [1.407, 9.974, 13.963], [3.394, 9.217, 22.417], [6.896, 5.437, 21.03], [1.646, 10.364, 22.839], [10.432, 3.167, 18.709], [5.143, 10.364, 22.84], [1.642, 7.923, 22.792], [8.646, 5.11, 22.846], [5.923, 1.168, 14.148], [3.436, 2.64, 18.735], [6.894, 9.217, 22.42], [3.323, 6.546, 17.808], [1.644, 6.552, 21.322], [6.895, 0.184, 21.026], [3.392, 7.962, 20.837], [1.948, 4.089, 18.543], [2.41, 6.997, 11.421], [7.296, 9.85, 18.086], [10.05, 9.856, 17.963], [4.752, 7.312, 15.612], [0.995, 4.263, 13.635], [4.608, 2.267, 15.309], [4.857, 1.778, 12.627], [1.677, 9.472, 11.556], [7.056, 4.572, 14.421], [3.242, 3.672, 13.492], [3.374, 8.111, 18.184], [7.818, 0.48, 13.229], [2.351, 5.647, 18.585], [3.257, 9.274, 14.003], [8.614, 0.633, 17.727], [4.738, 8.317, 14.134], [0.221, 1.964, 15.497], [1.284, 4.733, 15.982], [1.01, 3.296, 14.985], [8.596, 4.132, 18.833]]}, "structure_after_r2SCAN": {"cell_angstrom": [10.5, 10.5, 28.0], "elements": "O Si Si Si O O O Si O O O Si Si O Si O Si Si Si O Si O O Si O O O Si Si O O O O O Si O O Si O O Si O O O O Si O O Si O O O O Si O Si O O O Si Si O O Si O O O O O O O O O O O O O O O Hf O O O Hf O O O Hf O O Hf O Hf O O O O Hf O O O Hf O O Hf O O Hf Hf Hf O O O Hf O Hf O O O O O Hf Hf Hf Hf O O O Hf Hf O O Hf O O O Hf Hf Hf O Hf O O O O O O O Be O O O Ti O Be O Be O Ti Ti Be Ti O O", "tags": "00111100000110111001000110100110001110100111110011010100111110001101111012212111111212121221211121122221122121122121221212122111122212221121222111111111111111111111", "positions_angstrom": [[3.377, 3.662, 5.831], [4.443, 4.417, 6.815], [7.364, 6.882, 8.801], [2.136, 0.521, 10.887], [6.058, 9.665, 12.891], [-0.005, 7.651, 12.328], [4.053, 10.207, 8.28], [3.452, 9.07, 7.277], [10.32, 10.194, 5.645], [0.429, 7.787, 6.928], [9.6, 4.135, 7.143], [4.049, 3.651, 14.955], [4.719, 9.961, 9.738], [0.727, 4.237, 5.187], [9.383, 1.303, 13.126], [3.717, 0.499, 10.516], [1.072, 7.995, 11.208], [1.226, 7.245, 8.276], [0.24, 4.218, 8.261], [6.001, 4.052, 10.375], [5.361, 7.169, 6.759], [0.87, 9.965, 8.1], [9.397, 2.346, 5.154], [7.656, 9.498, 12.732], [0.998, 1.1, 9.902], [4.699, 8.564, 6.373], [9.677, 2.377, 11.987], [9.644, 3.925, 5.556], [10.428, 0.563, 8.775], [4.59, 7.305, 12.611], [9.023, 0.148, 9.451], [4.219, 6.012, 6.692], [7.773, 5.666, 7.787], [6.551, 6.678, 5.767], [3.491, 2.633, 12.236], [8.47, 4.441, 11.254], [10.298, 3.637, 9.677], [0.819, 9.331, 6.6], [7.106, 3.144, 14.086], [2.749, 7.837, 8.115], [1.814, 3.294, 6.034], [8.188, 8.287, 8.789], [2.236, 1.531, 12.21], [2.95, 3.912, 16.145], [6.589, 5.413, 12.7], [3.95, 7.193, 11.144], [6.019, 4.172, 6.422], [0.948, 5.666, 8.373], [7.865, 9.562, 9.756], [6.34, 10.192, 9.656], [9.992, 1.498, 7.521], [8.36, 8.666, 13.888], [1.41, 1.772, 5.624], [4.459, 4.333, 9.908], [2.364, 9.515, 6.149], [7.235, 5.285, 6.277], [3.353, 1.384, 17.295], [3.465, 3.445, 10.843], [0.588, 7.85, 9.667], [9.92, 3.789, 11.252], [7.017, 5.059, 11.18], [4.112, 3.984, 8.34], [5.928, 7.349, 8.287], [10.37, 1.303, 5.94], [7.206, 6.418, 10.32], [0.513, 4.614, 12.055], [1.483, 3.366, 7.632], [8.079, 9.043, 11.264], [4.421, 8.509, 10.331], [10.371, 0.097, 12.848], [4.289, 5.9, 10.237], [8.346, 4.826, 5.161], [4.883, 4.504, 18.054], [3.34, 6.023, 20.693], [10.339, 0.772, 20.69], [8.649, 2.141, 18.851], [6.838, 8.55, 20.503], [6.903, 4.928, 16.629], [9.894, 7.625, 16.499], [5.152, 6.32, 16.846], [5.387, 7.076, 18.844], [10.337, 5.049, 16.87], [1.345, 1.096, 15.313], [10.34, 4.549, 22.079], [1.481, 2.143, 18.843], [8.588, 3.256, 22.45], [6.918, 7.458, 16.806], [1.589, 1.886, 20.973], [0.889, 8.766, 14.76], [5.088, 8.508, 22.458], [3.34, 4.548, 22.076], [8.542, 5.897, 14.851], [5.091, 1.885, 20.973], [10.313, 2.347, 16.909], [1.261, 7.095, 18.916], [5.907, 10.47, 15.313], [3.338, 3.297, 20.489], [5.321, 0.746, 17.016], [5.239, 2.112, 18.806], [1.593, 5.696, 22.51], [3.339, 0.77, 20.687], [8.589, 7.141, 20.99], [1.588, 3.255, 22.443], [5.037, 4.934, 15.016], [9.96, 7.513, 14.267], [8.59, 10.952, 22.507], [10.34, 6.025, 20.697], [6.642, 8.565, 18.415], [10.338, 9.805, 22.085], [1.414, 0.753, 17.288], [1.085, 5.957, 14.424], [5.089, 3.254, 22.445], [10.332, 3.301, 20.492], [8.522, 6.153, 17.005], [5.09, 5.694, 22.508], [-0.012, 8.452, 18.219], [10.33, 8.552, 20.504], [8.587, 8.509, 22.465], [4.746, 9.424, 17.774], [6.838, 3.298, 20.49], [7.059, 2.197, 16.836], [8.589, 1.888, 20.975], [6.759, 3.602, 18.278], [5.092, 7.137, 20.986], [6.841, 4.548, 22.078], [8.612, 7.548, 18.776], [1.931, 9.37, 17.726], [9.32, 1.68, 14.685], [1.562, 10.263, 13.834], [3.339, 9.804, 22.082], [6.841, 6.024, 20.695], [1.59, 10.951, 22.504], [10.382, 3.694, 18.445], [5.088, 10.95, 22.504], [1.587, 8.509, 22.457], [8.591, 5.696, 22.511], [6.111, 1.343, 13.885], [3.386, 3.18, 18.321], [6.84, 9.803, 22.084], [3.252, 6.97, 17.401], [1.59, 7.138, 20.987], [6.84, 0.77, 20.69], [3.337, 8.548, 20.501], [1.86, 4.651, 18.29], [2.364, 7.064, 11.362], [7.249, 10.427, 17.82], [10.003, 10.383, 17.703], [4.818, 7.603, 15.345], [0.814, 4.662, 13.49], [4.804, 2.266, 15.276], [4.884, 1.896, 12.496], [1.71, 9.546, 11.466], [6.953, 4.85, 14.405], [3.246, 3.612, 13.526], [3.331, 8.584, 17.747], [7.878, 0.67, 12.849], [2.276, 6.184, 18.278], [3.479, 9.774, 13.853], [8.571, 1.164, 17.343], [4.808, 8.598, 13.892], [0.115, 2.242, 15.3], [1.287, 4.846, 15.814], [0.666, 3.597, 14.656], [8.551, 4.68, 18.553]]}, "run_times": ["melt and quench of 2 cells with the learned potential PET-MAD, 64 runs (164 atoms): 2,217 to 6,527 s each on 4 vCPUs (AMD EPYC, Intel Xeon).", "r²SCAN relaxation, 128 runs (164 atoms): 104 to 839 s each on 16 vCPUs (AMD EPYC, Intel Xeon).", "HSE06 single point, 4 runs (164 atoms): 380 to 562 s each on 16 vCPUs (AMD EPYC)."]}